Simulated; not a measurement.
{"formula": "HgSbAs", "space_group": "R3m", "property": "phonon spectrum", "method": {"name": "harmonic phonons by finite displacements in r²SCAN+rVV10", "program": "Our DFT code for the forces and phonopy 4.13 for the interpolation, with our own scripts for the force constants and sums", "known_error": "In our tests of r²SCAN, 11 of 136 crystals with a measured structure had an imaginary mode, and in 7 crystals whose lowest mode was at 20i to 73i cm⁻¹, VASP's lay within 9 cm⁻¹ of it."}, "notes": ["The force constants are from frozen waves at 8 distinct wavevectors, on a superlattice that is at least 15 Å across. The softest waves were calculated again with more k-points.", "The electrons are smeared by 0.15 eV, which weakens any anomaly that comes from the Fermi surface.", "The zone's boundary is listed only where a wave doubles the cell.", "In a metal an imaginary mode can depend on the functional: in our test on a compound without moments, one of about 70i cm⁻¹ in r²SCAN was a real 75 in PBEsol.", "The k-points can move a metal's low modes far: in our tests a denser mesh raised one by half in one metal, and made a large imaginary one real in another.", "The dispersion's lines are in the reciprocal axes of the conventional cell, and run from Γ up to the wave that doubles the primitive cell. A point with * is interpolated, which is least sure for the lowest branches, and can make a real mode imaginary.", "A negative frequency is an imaginary one.", "Wavevectors q are in the reciprocal axes of the conventional cell.", "The values leave out spin–orbit coupling."], "caution": "Some of these results are doubtful; see the notes after them.", "structure": {"cell": {"a": 3.864, "c": 19.985}, "sites": [["Hg", "3a", 0, 0, 0], ["Sb", "3a", 0, 0, 0.4699], ["As", "3a", 0, 0, 0.2113]], "relaxed_in": "r²SCAN+rVV10", "starting_structure": "a calculated one from the Alexandria database"}, "values": {"has_imaginary_modes": true, "most_imaginary_frequency_cm-1": -10, "most_imaginary_at": "q = (1/4, 0, 1)", "highest_frequency_cm-1": 236, "optical_frequencies_at_gamma_cm-1": [32, 32, 63, 189, 189, 232], "frequencies_at_zone_boundary_cm-1": {"q = (0, 1/2, 1)": [14, 23, 41, 59, 64, 82, 181, 187, 209], "q = (1/2, 0, 1/2)": [19, 23, 38, 61, 67, 84, 180, 184, 207], "q = (0, 0, 3/2)": [22, 22, 24, 24, 37, 42, 190, 190, 236]}, "dispersion_cm-1": {"(ζ, 0, 0)": {"ζ = 0": [0, 0, 0, 32, 32, 63, 189, 189, 232], "ζ = 3/8*": [20, 23, 38, 54, 60, 89, 180, 185, 207], "ζ = 3/4": [-10, 20, 37, 49, 52, 85, 181, 182, 208], "ζ = 9/8*": [11, 22, 33, 34, 46, 58, 187, 188, 225], "ζ = 3/2": [14, 23, 41, 59, 64, 82, 181, 187, 209]}, "(ζ, ζ, 0)": {"ζ = 0": [0, 0, 0, 32, 32, 63, 189, 189, 232], "ζ = 1/6*": [20, 24, 32, 49, 68, 80, 178, 190, 202], "ζ = 1/4": [19, 24, 42, 53, 79, 89, 174, 188, 192], "ζ = 1/3*": [17, 22, 42, 67, 74, 99, 180, 183, 184], "ζ = 1/2": [14, 23, 41, 59, 64, 82, 181, 187, 209]}, "(0, 0, ζ)": {"ζ = 0": [0, 0, 0, 32, 32, 63, 189, 189, 232], "ζ = 3/8*": [7, 7, 10, 31, 31, 61, 189, 189, 233], "ζ = 3/4*": [13, 13, 19, 30, 30, 56, 189, 189, 234], "ζ = 9/8*": [19, 19, 27, 27, 29, 49, 190, 190, 235], "ζ = 3/2": [22, 22, 24, 24, 37, 42, 190, 190, 236]}}, "density_of_states": {"bin_width_cm-1": 20, "percent_of_modes": [11, 19, 15, 12, 9, 0, 0, 0, 5, 21, 6, 1], "percent_imaginary": 1.6}, "mean_frequency_cm-1": null, "zero_point_energy_meV_per_atom": null, "vibrational_entropy_J_per_K_mol_atoms": null, "isochoric_heat_capacity_J_per_K_mol_atoms": null}, "ground_state": {"method": "r²SCAN+rVV10", "program": "our DFT code", "energy_above_hull_meV_per_atom": 75, "magnetic_order": "none"}, "notes_on_the_results": {"notes": ["There are imaginary modes at 1 of the 8 wavevectors that were calculated. The lowest calculated mode is 10i cm⁻¹ at q = (1/4, 0, 1). It has 70% of its kinetic energy on Hg, 18% on Sb and 11% on As. Hg moves furthest. So the crystal, as calculated, would probably distort at 0 K, unless zero-point motion prevents it. Heat can make such a structure stable, which harmonic phonons can't show.", "The sums over the modes don't count as values, since they need every mode to be real. With every imaginary mode, which is 1.6% of all, taken as a real one of the same size, the sums over the zone give a mean frequency of 94 cm⁻¹, a zero-point energy of 17.4 meV per atom, and at 298 K an entropy of 54.4 and a heat capacity of 24.3 J/(K·mol of atoms). The lowest gap in the spectrum runs from 99 to 174 cm⁻¹.", "The remaining notes are on the crystal's structure and ground state.", "The crystal's strongest bonds, judged by their lengths, formed layers before its relaxation, and now form a three-dimensional network."]}, "run_times": {"this_property": ["Our DFT code, r²SCAN+rVV10 single point (3 atoms, 2,048 k-points): 15 s on 4 vCPUs (AMD EPYC).", "Our DFT code, r²SCAN+rVV10 single point, 62 runs: from 14 s (3 atoms, 6,272 k-points) to 3.9 min (12 atoms, 1,568 k-points) on 16 vCPUs, summing to 70 min.", "phonopy, phonon spectrum and thermal properties from given force constants (3 atoms): 2 s on 4 vCPUs (Intel Xeon).", "phonopy, phonon density of states from given force constants (3 atoms): 1 s on 4 vCPUs (Intel Xeon).", "phonopy, phonon dispersion from given force constants (3 atoms): 2 s on 4 vCPUs (Intel Xeon).", "Together these used 19 vCPU-hours."]}}